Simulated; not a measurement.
{"formula": "CoRh6Pt", "space_group": "C2/m", "property": "Bader charges", "method": {"name": "r²SCAN, with Bader's analysis of the density", "program": "our DFT code", "known_error": "In our tests on over 100 crystals, our DFT code's and VASP's mean charges of an element differed by 0.01 e in the median, and by about 0.3 e at most, in perchlorates, where our DFT code's match a calculation with all the electrons."}, "notes": ["Sites are numbered by element in the order of the structure's list, and are given only where an element's atoms differ by 0.05 e or more.", "A Bader charge is not an oxidation state: in a salt it's usually smaller, and in an alloy it also counts how the atoms share the space.", "Our own script averages the atoms' charges, and gives any maximum of the density on a bond between two like atoms of a non-metal or metalloid to those atoms.", "Electrons between the atoms, as in an electride, count as an atom's unless the density has a maximum there.", "The values leave out spin–orbit coupling.", "The remaining notes are on the crystal's structure and ground state.", "r²SCAN puts the magnetic metals Cr, Fe and Co too low in energy beside many of their compounds, so one that has been made can seem unstable, most of all where that element is among its competing phases.", "r²SCAN can give a metal moments that are too large, or that the real one lacks, and can choose the wrong order."], "values": {"mean_charges_e": {"Co": 0.49, "Rh": -0.03, "Pt": -0.33}, "charges_of_unlike_sites_e": {"Rh1": 0.01, "Rh2": -0.08, "Rh3": -0.01}, "mean_basin_volumes_Å3": {"Co": 10.2, "Rh": 13.9, "Pt": 15.8}}, "structure": {"cell": {"a": 8.483, "b": 3.802, "c": 7.575, "beta": 116.47}, "sites": [["Co", "2a", 0, 0, 0], ["Rh", "4i", 0.2457, 0, 0.3668], ["Rh", "4i", 0.2514, 0, 0.8807], ["Rh", "4i", 0.4983, 0, 0.757], ["Pt", "2c", 0, 0, 0.5]], "relaxed_in": "r²SCAN", "starting_structure": "a calculated one from the Alexandria database"}, "ground_state": {"method": "r²SCAN", "program": "our DFT code", "energy_above_hull_meV_per_atom": 35, "magnetic_order": "antiferromagnetic"}, "run_times": {"this_property": ["Our DFT code, r²SCAN single point with Bader charges (16 atoms, 507 k-points, spin-polarised): 95 s on 16 vCPUs (AMD EPYC)."]}}